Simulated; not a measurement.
{"film": "amorphous Ga–Zn oxide (Ga:Zn = 1:5)", "atoms_in_a_cell": {"Ga": 12, "Zn": 60, "O": 78}, "method": "Plane-wave PAW calculations in our DFT code, on periodic amorphous cells of about 72 metal atoms, which a learned potential quenched and r²SCAN relaxed. The other methods are single points there, and the nuclei are at rest. DD-PBE0 has 1/ε∞ of exact exchange, and HISS is a double range-separated hybrid. DD-RSH-CAM has Thomas and Fermi's range here, counting the d shells, which isn't fitted to ε(q) as the published method's is. In the gaps that share is 0.288 and that range 1.29 Å⁻¹, while for ε∞ DD-PBE0's share is 1.11 over r²SCAN's ε∞ of the cell. The structures are from the one k-point (¼, ¼, ¼), and the levels and masses from a 2×2×2 mesh that includes Γ. Permittivities are by perturbation theory, with the field on a shifted 2×2×2 mesh. The middle of the smooth cutoff is at 540 eV, or 510 in the hybrids and 570 in TASK, and the ageing's trials were at 330.", "film's_making": "The film is modelled by 7 cubic, periodic and stoichiometric cells of 150 atoms, with no surface and no hydrogen of their own. A learned potential cooled each from a melt, at 30 K/ps from 1,900 to 700 K, at no pressure. Most compositions were cooled more slowly, but those like this one then tend to crystallise. 1 more of this film's cells was dropped for beginning to crystallise. r²SCAN relaxed the cells to zero pressure, though a cube keeps a shear stress of about 1 GPa, and aged them: it put a vacancy (neutral, and +2) or a proton at each O, or a hydride beside each metal atom, relaxed, undid that and relaxed again, and kept any form that was over 0.04 eV lower with no O–O or metal–metal bond. A wider search can still find lower ones. A sputtered or ALD film isn't made so, and its structure may differ.", "definitions": "The gap is from the highest filled level to the lowest empty one. The former is a localised tail state, so it isn't a Tauc gap. An edge's zero is the electrostatic potential within 0.5 Å of the O nuclei, less the free atom's, as a mean. It depends on the PAW datasets, so only changes between films in one method mean anything. Those aren't band offsets, since the zero moves with O's neighbours, as a core level does. The mass is the mean of three at the conduction band's minimum, with no carriers. The ions' part is harmonic and at fixed strain, and one soft mode can raise it greatly, so a film's is its cells' median. A metal atom is bonded to each O within 2.65 Å for In, 2.4 for Ga and 2.5 for Zn. The number of atoms that a state is spread over is the inverse of the sum of their shares' squares. Bragg strength is the mean of the three largest |⟨exp(ik·r)⟩|², and crystal-like atoms are counted by Steinhardt's q₆, each for the more ordered of the cations and the anions. A cell that passed 0.35 or 25% was dropped.", "known_errors": "In one cell of InGaZnO₄, Γ alone gave gaps within 0.05 eV (1.1%) of this mesh's in r²SCAN, TASK, HSE06, PBE0, DD-RSH-CAM and G₀W₀, and finer meshes raised r²SCAN's ε∞ by 0.4%. G₀W₀'s gap there, at Γ, was 21% wider from HSE06 than from r²SCAN. Before any ageing, eight cells of InGaZnO₄ that were three times as large had mean gaps at Γ 11 ± 4% narrower in r²SCAN and 7 ± 2% in HSE06 than eight of this size (with standard errors). So the gap isn't converged in size, probably since a larger cell holds a deeper tail state. In r²SCAN those cells were 1.3 ± 0.8% denser, and their mean bonds 0.1 to 0.2% longer. For ten cells drawn at random across the films, r²SCAN in VASP (at 600 eV, with its own PAW datasets) gave gaps at Γ 1.2 to 2.7% narrower than our DFT code's, and pressures of 0.8 to 1.1 GPa, which our DFT code's stiffnesses turn into 0.8 to 1.2% more volume. With harder datasets, at 750 eV and Γ alone, one of them had −0.6 GPa.", "lab_check": "Against measured films, r²SCAN's densities of InGaZnO₄, In₂O₃ and Ga₂O₃ were 2.3% off and the peaks of six bond lengths 0.9% (root mean squares), within our bars of 5 and 2%. Ten measured gaps, of eight compositions from In:Ga:Zn 1:0:1 to Ga₂O₃, were compared with the nearest of ours. On average HSE06's were 21% too narrow, which misses our bar of 15%, r²SCAN's 56%, TASK's 25% and those of G₀W₀ on r²SCAN 6%, while HISS's were 8% too wide, DD-PBE0's 9% and DD-RSH-CAM's 34%. A measured gap is an extrapolated onset, which leaves out the tail states that set these. HSE06's changes with composition were off by 18% of the measured changes (0.14 eV), within our bar of 50%. With no bar set, for InGaZnO₄ and Ga₂O₃ the root of DD-PBE0's ε∞ was 3 to 5% under the refractive index at 620 to 980 nm, and that ε∞ with the ions' part was 1 and 10% over the static permittivity. The masses and edges weren't checked.", "cell": 3, "structure_in_r²SCAN": {"cube's_side_Å": 12.4148, "positions_Å": ["Ga 11.060 1.268 7.620", "Ga 3.102 2.042 4.175", "Ga 11.184 4.004 2.830", "Ga 5.094 4.225 4.450", "Ga 4.981 4.693 11.947", "Ga 1.717 4.824 11.553", "Ga 0.378 11.444 0.237", "Ga 11.710 8.856 5.133", "Ga 0.317 7.283 9.732", "Ga 3.029 4.996 2.161", "Ga 9.722 11.342 12.317", "Ga 6.512 11.133 7.604", "Zn 0.721 9.496 7.687", "Zn 1.781 1.800 7.242", "Zn 8.076 5.265 7.603", "Zn 6.491 11.086 11.186", "Zn 9.973 6.420 9.959", "Zn 2.380 9.896 10.492", "Zn 9.374 8.241 2.943", "Zn 0.224 0.621 3.083", "Zn 3.560 6.829 4.490", "Zn 7.543 9.452 1.250", "Zn 10.363 3.906 5.966", "Zn 0.442 9.324 2.519", "Zn 0.463 6.134 1.754", "Zn 5.409 5.570 7.498", "Zn 8.182 3.642 11.469", "Zn 5.087 9.366 6.066", "Zn 7.134 6.003 10.200", "Zn 5.387 0.262 1.264", "Zn 6.224 1.684 11.017", "Zn 6.003 6.384 2.019", "Zn 7.855 12.142 2.510", "Zn 8.435 0.677 6.328", "Zn 2.564 9.662 4.861", "Zn 8.206 9.049 10.311", "Zn 11.024 8.287 0.262", "Zn 5.277 9.701 2.832", "Zn 11.809 6.127 7.159", "Zn 0.878 6.657 4.363", "Zn 0.531 1.702 10.767", "Zn 9.062 6.017 0.755", "Zn 3.546 6.608 10.063", "Zn 8.239 4.889 3.542", "Zn 2.965 4.330 6.924", "Zn 0.906 4.143 5.219", "Zn 9.703 10.320 7.242", "Zn 8.840 11.866 9.380", "Zn 6.673 7.151 4.802", "Zn 10.113 1.545 4.246", "Zn 2.541 7.117 7.134", "Zn 2.725 11.720 2.557", "Zn 7.877 9.908 4.922", "Zn 4.011 0.396 9.458", "Zn 5.226 8.109 11.987", "Zn 9.529 6.963 5.574", "Zn 6.662 1.677 3.998", "Zn 11.233 9.730 10.195", "Zn 0.037 3.934 8.802", "Zn 6.760 3.325 1.674", "Zn 3.201 11.366 7.327", "Zn 10.293 11.081 3.216", "Zn 5.011 1.071 6.464", "Zn 3.296 2.940 9.662", "Zn 6.701 2.622 8.518", "Zn 3.049 0.340 12.037", "Zn 4.936 9.370 9.392", "Zn 7.651 8.095 7.596", "Zn 10.678 1.419 0.916", "Zn 9.853 1.866 10.373", "Zn 11.264 4.080 12.136", "Zn 0.114 11.708 5.825", "O 3.482 10.153 3.289", "O 9.818 12.347 7.784", "O 1.742 10.589 6.397", "O 5.034 2.107 9.516", "O 11.362 2.133 2.653", "O 6.935 11.684 9.285", "O 5.340 0.104 11.647", "O 11.511 7.050 5.425", "O 7.935 11.126 6.428", "O 11.312 10.327 12.163", "O 7.932 2.262 10.094", "O 3.430 0.868 7.567", "O 4.597 5.243 1.227", "O 0.273 0.670 7.122", "O 9.583 9.938 9.244", "O 5.936 8.225 1.393", "O 9.733 12.184 1.559", "O 9.806 0.037 10.905", "O 12.133 4.213 6.741", "O 7.575 5.161 1.675", "O 2.407 6.529 2.957", "O 3.654 10.881 9.216", "O 3.529 0.588 1.410", "O 3.607 3.696 3.359", "O 6.797 1.433 1.960", "O 9.872 2.776 12.175", "O 6.173 9.007 4.500", "O 8.517 10.113 3.091", "O 3.561 8.223 5.854", "O 8.298 7.295 9.296", "O 1.641 6.444 10.694", "O 8.338 0.707 4.237", "O 6.850 6.556 6.635", "O 6.328 9.189 10.768", "O 4.779 4.225 6.235", "O 5.278 6.074 3.913", "O 0.788 7.497 7.851", "O 6.285 3.401 12.125", "O 11.609 5.756 9.127", "O 10.959 9.256 3.502", "O 8.254 10.301 12.028", "O 3.424 4.335 11.041", "O 11.329 12.263 4.351", "O 1.618 4.771 0.965", "O 6.322 11.039 1.837", "O 9.807 3.886 4.040", "O 9.677 5.494 6.816", "O 1.978 11.095 11.900", "O 2.203 2.818 5.607", "O 8.937 8.696 6.232", "O 6.812 1.484 7.004", "O 2.418 1.320 10.508", "O 0.977 8.666 4.324", "O 0.209 4.878 3.547", "O 6.758 4.638 8.739", "O 1.949 3.469 8.382", "O 10.059 2.035 6.223", "O 2.145 5.784 5.683", "O 8.465 6.809 3.952", "O 11.551 10.021 6.535", "O 1.974 0.678 3.790", "O 5.474 6.265 11.100", "O 12.276 0.781 12.352", "O 0.651 9.360 9.637", "O 0.633 11.232 2.076", "O 10.928 5.098 1.312", "O 11.174 7.768 10.780", "O 4.831 1.605 4.623", "O 5.028 11.325 6.505", "O 0.110 7.900 1.331", "O 11.410 2.190 9.227", "O 6.713 3.656 3.791", "O 9.251 7.922 1.034", "O 3.732 6.075 8.243", "O 6.087 9.245 7.814", "O 3.726 8.452 10.681", "O 0.332 3.728 11.017", "O 8.825 5.449 11.270"], "greatest_shear_stress_from_being_held_cubic_GPa": 0.7}, "network_in_r²SCAN": {"percent_of_atoms_by_their_number_of_bonds": {"Ga": {"4": 92, "5": 8}, "Zn": {"3": 3, "4": 78, "5": 18}, "O": {"3": 21, "4": 77, "5": 3}}, "bonds'_quartiles_Å": {"Ga–O": [1.835, 1.846, 1.886], "Zn–O": [1.946, 1.984, 2.044]}, "percent_of_linked_polyhedra_that_share": {"a corner": 85, "an edge": 15, "a face": 0}, "radius_of_a_cell's_widest_void_to_the_nuclei_Å": 2.8, "Bragg_strength": 0.22, "percent_of_crystal-like_atoms": 1, "mean_Bader_charges_e": {"Ga": 1.93, "Zn": 1.3, "O": -1.29}}, "edge_states_in_HSE06": {"highest_filled": {"atoms_that_it_is_spread_over": 7, "percent_on": {"Ga": 1, "Zn": 20, "O": 79}}, "lowest_empty": {"atoms_that_it_is_spread_over": 138, "percent_on": {"Ga": 7, "Zn": 47, "O": 46}}}, "warnings_on_these_values": ["permittivities: soft_polar_mode"], "values": {"gap, in eV": {"r²SCAN": 1.32, "TASK": 2.3, "HSE06": 2.51, "HISS": 3.39, "DD-PBE0": 3.58, "DD-RSH-CAM": 4.4, "G₀W₀ on r²SCAN": 3.03}, "valence edge against a reference at the O atoms, in eV": {"r²SCAN": -9.93, "TASK": -10.38, "HSE06": -10.79, "HISS": -11.8, "DD-PBE0": -11.48, "DD-RSH-CAM": -12.34}, "conduction edge against a reference at the O atoms, in eV": {"r²SCAN": -8.6, "TASK": -8.08, "HSE06": -8.28, "HISS": -8.41, "DD-PBE0": -7.9, "DD-RSH-CAM": -7.95}, "electron's effective mass, in m₀": {"r²SCAN": 0.249, "TASK": 0.314, "HSE06": 0.286}, "optical permittivity ε∞": {"r²SCAN": 3.94, "DD-PBE0": 3.42}, "ions' part of the static permittivity": {"r²SCAN": 7.0}, "density, in g/cm³": {"r²SCAN": 5.21}, "mean Ga–O bond, in Å": {"r²SCAN": 1.865}, "mean Zn–O bond, in Å": {"r²SCAN": 2.007}, "mean number of bonds of Ga": {"r²SCAN": 4.08}, "mean number of bonds of Zn": {"r²SCAN": 4.15}, "mean number of bonds of O": {"r²SCAN": 3.82}}, "ageing_in_r²SCAN": {"trials": 313, "of_which_lowered_the_cell": 1, "lower_forms_taken": 1, "each_cell's_fall_in_energy_eV": [0.15], "like_trials_afterwards_at_random_sites": 24, "falls_of_over_0.04_eV_in_those": []}, "note_on_the_runs": "A run of the ageing, or of its test, holds dozens to hundreds of relaxations, of which only the longest gives the steps and atoms below. A figure in a warning there is one run's.", "run_times": ["anneals by molecular dynamics, and relaxations with a learned potential, and not DFT, 5 runs (150 atoms): 112 to 1,038 s each on one shared H100.", "r²SCAN relaxation of the atoms and the volume, in our DFT code (150 atoms): 36 s on 16 vCPUs (AMD EPYC).", "r²SCAN relaxations that age the cell, in our DFT code (149 atoms): 791 s on one H200.", "r²SCAN relaxation of the atoms and the volume, in our DFT code (150 atoms): 8 s on one H200.", "permittivities by perturbation theory, in r²SCAN and then DD-PBE0, in our DFT code (150 atoms): 120 s on one H200.", "single points in r²SCAN, TASK, HSE06, HISS, DD-PBE0, DD-RSH-CAM, with the search for lower states, in our DFT code (150 atoms): 155 s on one H200.", "G₀W₀ on r²SCAN, in our DFT code (150 atoms): 45 s on one H200.", "effective masses by perturbation theory, in r²SCAN, TASK and HSE06, in our DFT code (150 atoms): 20 s on one H200.", "r²SCAN relaxations that test the cell's ageing, in our DFT code (149 atoms): 78 s on one H200."]}